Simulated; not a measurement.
{"formula": "Rb3Ag2F6", "space_group": "I4/mmm", "property": "electric field gradients and quadrupole couplings", "method": {"name": "r²SCAN", "program": "dft", "known_error": "In our tests on 74 crystals, 83 quadrupole couplings of various elements lay typically 10% from the measured ones, and within 25% four times in five, though small ones can be far off."}, "notes": ["The gradients are for atoms at rest. Vzz is the tensor's principal value of largest size. A coupling is the size of eQVzz/h, for the isotope's tabulated quadrupole moment Q (Stone, IAEA, INDC(NDS)-0833, 2021). A site's number counts its element's sites in the structure's order."], "caution": "Some of these results are doubtful; see the notes after them.", "structure": {"cell": {"a": 4.345, "c": 22.293}, "sites": [["Rb", "2a", 0, 0, 0], ["Rb", "4e", 0, 0, 0.1838], ["Ag", "4e", 0, 0, 0.4091], ["F", "4e", 0, 0, 0.3046], ["F", "8g", 0, 0.5, 0.0821]], "relaxed_in": "r²SCAN", "starting_structure": "a calculated one from the Alexandria database"}, "values": {"sites": {"Rb1": {"Vzz_1e21_V_per_m2": -3.74, "asymmetry": 0.0, "Vzz_axis": "along c", "isotope": "87Rb", "quadrupole_coupling_size_MHz": 12.1, "highest_NQR_line_MHz": 6.04}, "Rb2": {"Vzz_1e21_V_per_m2": -2.07, "asymmetry": 0.0, "Vzz_axis": "along c (towards a neighbouring F)", "isotope": "87Rb", "quadrupole_coupling_size_MHz": 6.67, "highest_NQR_line_MHz": 3.33}, "Ag": {"Vzz_1e21_V_per_m2": -5.29, "asymmetry": 0.0}, "F1": {"Vzz_1e21_V_per_m2": 2.45, "asymmetry": 0.0}, "F2": {"Vzz_1e21_V_per_m2": 13.6, "asymmetry": 0.05}}}, "ground_state": {"method": "r²SCAN", "program": "dft", "energy_above_hull_meV_per_atom": 13, "magnetic_order": "none"}, "notes_on_the_results": {"notes": ["At Ag, F1 and F2, a coarser mesh of k-points may change the gradient by up to a quarter, or by 0.04 × 10²¹ V/m² where it is small.", "The remaining notes are on the crystal's structure and ground state.", "By the formula's charges, there are holes on its Ag or its anions, which r²SCAN may spread too far. So the real crystal may have moments or a gap, as most other salts with such holes do in our calculations."]}, "run_times": {"this_property": ["r²SCAN single point with electric field gradients (11 atoms, 1,125 k-points): 7 s on 16 vCPUs (Intel Xeon).", "r²SCAN single point with electric field gradients (11 atoms, 512 k-points): 27 s on 4 vCPUs (Intel Xeon).", "Together these used 3.7 vCPU-minutes."]}}